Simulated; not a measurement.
{"formula": "In3AlN4", "space_group": "Cm", "property": "a calculation that gave no result", "of": {"calculation": "a search for hops in a learned potential", "settings": {"ion": "Al", "by": "interstitial"}}, "method": {"name": "a search for hops in a learned potential, for the crystal as relaxed in r²SCAN", "program": "UPET 0.3.1, and the DFT code"}, "structure": {"cell": {"a": 12.596, "b": 3.421, "c": 5.952, "beta": 117.86}, "sites": [["In", "2a", 0, 0, 0], ["In", "2a", 0.2424, 0, 0.9055], ["In", "2a", 0.4867, 0, 0.4897], ["Al", "2a", 0.7442, 0, 0.4169], ["N", "2a", 0.1964, 0, 0.2227], ["N", "2a", 0.4326, 0, 0.0973], ["N", "2a", 0.6818, 0, 0.6555], ["N", "2a", 0.9157, 0, 0.5901]], "relaxed_in": "r²SCAN", "starting_structure": "an ordered model of a disordered alloy, made by putting other elements into a structure from the Materials Project or the Crystallography Open Database and relaxing it with the learned potential PET-OMat"}, "ground_state": {"method": "r²SCAN", "program": "dft", "energy_above_hull_meV_per_atom": 69, "magnetic_order": "none"}, "notes_on_the_results": {"notes": ["No barrier is given for interstitial Al, since the search in the learned potential failed to reach the saddle of a hop that may decide the barrier, and a second search, in PET-OMat, gave no sound path either. So DFT had no sound path to calculate. The search ran in the learned potential PET-MAD, in a supercell of 64 atoms that repeats every 9.1 Å, with the crystal's lattice held. The interstitial and its saddles were then relaxed again in a cell of 320 atoms (17.6 Å), whose energies are given. The potential has no notion of charge. The interstitial can rest in several forms. Form A is at (0.88, 0.00, 0.85), with 4 N at 1.82 to 1.97 Å and 3 In at 2.66 to 2.77 Å (1 atom of In has moved 1.6 Å). Form B, which is 0.30 eV higher, is at (0.84, 0.50, 0.68), with 3 N at 1.93 Å, 3 more N at 2.39 to 2.47 Å and 4 In at 2.61 to 2.82 Å. Form C, which is 0.34 eV higher, is at (0.88, 0.50, 0.40), with 4 N at 1.83 to 1.94 Å and 2 In at 2.67 to 2.78 Å (1 atom of In has moved 1.8 Å). Form D, which is 0.66 eV higher, is at (0.61, 0.50, 0.42), with 3 N at 1.86 to 1.91 Å, 2 more N at 2.54 to 2.60 Å and 4 In at 2.64 to 2.79 Å. Energies are counted from the interstitial's lowest form. The interstitial's lowest hops are one from form B to form B, in which 2 atoms move together, by 2.26 and 2.26 Å, with its saddle at 1.03 eV; one from form B to form D, in which 2 atoms move together, by 2.39 and 2.26 Å, at 1.06 eV; one from form B to form C, in which 2 atoms move together, by 2.41 and 2.26 Å, at 1.21 eV; one from form B to form C, of 1.94 Å, at 1.27 eV; one from form A to form B, of 1.94 Å, at 1.33 eV. Of 24 candidate hops, 20 were followed to a saddle, and 9 of those proved to be several hops in a row. As the potential relaxes them, without DFT, the hops that it followed to a saddle cross the crystal along b at 1.03 eV, which is at best an upper limit. That figure doesn't count as a value. Halfway along, and roughly relaxed by the potential in the smaller cell, one hop whose saddle wasn't reached lies at 0.90 eV. The search broke down there, so that is no result. Its band had its highest image at 21.25 eV when given up, which is no result either. The search was then repeated with PET-OMat as the potential. As the potential relaxes them, without DFT, the hops that it followed to a saddle cross the crystal along b at 0.81 eV, which fails a check and may be far off. That figure doesn't count as a value. Halfway along, and roughly relaxed by the potential in the smaller cell, one hop whose saddle wasn't reached lies at 0.56 eV. The search broke down there, so that is no result. Its band had its highest image at 25.26 eV when given up, which is no result either. Every barrier, place, length and energy here, but the perfect crystal's, comes from structures that the learned potential relaxed and DFT didn't. Fixed settings of the search for hops, unless a run says otherwise: BFGS relaxes the defect's forms to 0.015 eV/Å or for 150 steps, whichever comes first. A band starts with 5 to 9 images between its ends, and has springs of 1 eV/Å² and the improved tangent. FIRE moves it to 0.3 eV/Å or for 25 steps, and then, with its top image climbing and looser limits for the others, to 0.04 eV/Å or for 80 steps. A band that passes a resting place is split there. A top image that hasn't settled is then moved on its own, by BFGS. A hop is given up if its ends relax to other places, if over 0.12 eV/Å is left on its top image, or if an atom jumps over 2.2 Å between images. In a larger cell BFGS relaxes each form and saddle to 0.01 eV/Å or for 110 steps, with a saddle kept from moving along its band. Any band still running 120 minutes into the search is stopped, and so is any relaxation at 180 minutes. Within one search, any second potential only recalculates the energies, with no atom moved, and its figures aren't given here.", "The remaining notes are on the crystal's structure and ground state.", "At its size, the gap in r²SCAN is typically 20 to 40% too narrow, by our tests, and can be under half the real one."]}, "run_times": {"this_calculation": ["The learned potential PET-MAD, relaxations and nudged elastic bands for an interstitial's hops (65 atoms, at least 20 paths, minima and saddles relaxed again with 321 atoms): 68 min on 16 vCPUs (AMD EPYC).", "The learned potential PET-OMat, relaxations and nudged elastic bands for an interstitial's hops (65 atoms, at least 15 paths, minima and saddles relaxed again with 321 atoms): 53 min on 16 vCPUs (AMD EPYC).", "Together these used 32 vCPU-hours."]}}